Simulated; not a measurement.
{"formula": "AuSn5P4", "space_group": "I4/mmm", "property": "electric field gradients and quadrupole couplings", "method": {"name": "r²SCAN", "program": "dft", "known_error": "These runs use's own PAW data, which differ from the ground state's."}, "notes": ["The gradients are for atoms at rest. Vzz is the tensor's principal value of largest size. A coupling is the size of eQVzz/h, for the isotope's tabulated quadrupole moment Q (Stone, IAEA, INDC(NDS)-0833, 2021). A site's number counts its element's sites in the structure's order.", "Spin–orbit coupling is left out, which can move the gradients at and beside Au and Sn. In our tests it moved some heavy elements' by next to nothing, and Bi's in Bi₂Se₃ by over half."], "caution": "Some of these results are doubtful; see the notes after them.", "values": {"sites": {"Au": {"Vzz_1e21_V_per_m2": 0.76, "asymmetry": 0.0, "Vzz_axis": "along c (towards a neighbouring Sn)", "isotope": "197Au", "quadrupole_coupling_size_MHz": 10.0, "highest_NQR_line_MHz": 5.01}, "Sn1": {"Vzz_1e21_V_per_m2": 10.9, "asymmetry": 0.0}, "Sn2": {"Vzz_1e21_V_per_m2": -3.67, "asymmetry": 0.0}, "Sn3": {"Vzz_1e21_V_per_m2": -0.52, "asymmetry": 0.0}, "P1": {"Vzz_1e21_V_per_m2": 0.08, "asymmetry": 0.0}, "P2": {"Vzz_1e21_V_per_m2": -0.82, "asymmetry": 0.0}}}, "structure": {"cell": {"a": 3.944, "c": 27.982}, "sites": [["Au", "2a", 0, 0, 0], ["Sn", "2b", 0, 0, 0.5], ["Sn", "4e", 0, 0, 0.1024], ["Sn", "4e", 0, 0, 0.3001], ["P", "4e", 0, 0, 0.2001], ["P", "4e", 0, 0, 0.398]], "relaxed_in": "r²SCAN", "starting_structure": "a calculated one from the Alexandria database"}, "ground_state": {"method": "r²SCAN", "program": "dft", "energy_above_hull_meV_per_atom": 62, "magnetic_order": "none"}, "notes_on_the_results": {"notes": ["At Au, a coarser mesh of k-points changes the gradient by 12%.", "By Löwdin's projections in the DFT code, Au's d orbitals hold 9.62 electrons, and dxy + dx²−y² − (dxz + dyz)/2 − dz² is −0.04, with z along the axis of Vzz. These counts move charge from anions to cations, so they compare only between sites with like neighbours, and to about 0.03 electron. A positive imbalance makes Vzz more positive, but uneven p orbitals, which aren't counted, often outweigh it.", "The gradient at Au is less sure than the known error says. Those of linear gold(I) were 11 to 38% too small, and those of square-planar gold(III) up to 1.9 mm/s off, most of all where the measured one is near zero.", "At Sn1, Sn2, Sn3, P1 and P2, a coarser mesh of k-points may change the gradient by up to a quarter, or by 0.04 × 10²¹ V/m² where it is small."]}, "run_times": {"this_property": ["r²SCAN single point with electric field gradients (10 atoms, 2,048 k-points): 62 s on 4 vCPUs (Intel Xeon).", "r²SCAN single point with electric field gradients on a coarser k-mesh as a check (10 atoms, 1,024 k-points): 2.0 min on 4 vCPUs (Intel Xeon).", "r²SCAN single point (10 atoms, 400 k-points): 20 s on 4 vCPUs (AMD EPYC).", "Together these used 14 vCPU-minutes."]}}